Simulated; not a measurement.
{"formula": "CoGa2O4", "space_group": "Imma", "property": "orbital make-up of the electronic states", "method": {"name": "r²SCAN+U (U = 2.3 eV on Co), with Löwdin's projections of the states", "program": "our DFT code", "known_error": "In our tests on eleven compounds of Cr to Ni, VASP's U, which acts on other orbitals than our DFT code's, gave the d states 1 to 9 points more of the valence edge, in one made the lowest empty state another band's, and moved the d states' centre up by up to 0.4 eV and the anion's p down by up to 0.6 in the five where those were compared, while another choice of orbitals often changes a share by 10 to 60% of itself."}, "notes": ["Our DFT code projects the states on free atoms' orbitals, made orthogonal by Löwdin's method, and our own script averages over energy, so counts and shares are approximate.", "A shell's centre is the mean energy of the middle 80% of its filled states, over all its element's atoms, and its marks are the means around their 10% and 90% points. Its count includes its share of the bonds, so a formally empty shell has one too.", "What a shell has below the lowest energy that is counted, as in the 2s bands of N, O and F, is left out, so its count can be short.", "Energies are from the valence-band top, and states are counted down to −12 eV, or −17 for Ga 4s. A shell may have gaps between its marks, so its centre is a mean and needn't be a level. Weight in a distant band can pull a mark far out, and the centre too.", "The U lowers the filled states of the shell that it acts on and raises the empty ones, so these figures depend on its size.", "The shares of the highest filled and the lowest empty state are means over any states that are degenerate with them. Those within 0.3 eV can differ, since a flatter band nearby can outweigh that state.", "The remaining notes are on the crystal's structure and ground state.", "In our tests on oxides, the gap in r²SCAN with a U missed measured ones by 0.5 eV on average, and was about as often too wide as too narrow.", "r²SCAN+U can choose the wrong magnetic order, or give one to a crystal that really has none."], "caution": "Some of these results are doubtful; see the notes after them.", "structure": {"cell": {"a": 5.794, "b": 5.936, "c": 8.355}, "sites": [["Co", "4c", 0.25, 0.25, 0.25], ["Ga", "4a", 0, 0, 0], ["Ga", "4e", 0, 0.25, 0.6345], ["O", "8h", 0, 0.0043, 0.235], ["O", "8i", 0.2349, 0.25, 0.9978]], "relaxed_in": "r²SCAN+U (U = 2.3 eV on Co)", "starting_structure": "a calculated one from the Alexandria database"}, "values": {"filled_shells": {"Co 3d": {"electrons_per_atom": 7.2, "centre_eV": -2.47, "lower_mark_eV": -5.5, "upper_mark_eV": -0.4}, "Ga 4s": {"electrons_per_atom": 0.5, "centre_eV": -6.93, "lower_mark_eV": -8.2, "upper_mark_eV": -4.2}, "Ga 4p": {"electrons_per_atom": 0.7, "centre_eV": -4.91, "lower_mark_eV": -6.8, "upper_mark_eV": -2.8}, "O 2p": {"electrons_per_atom": 5.0, "centre_eV": -3.8, "lower_mark_eV": -6.6, "upper_mark_eV": -1.5}}, "shares_within_0.3_eV_of_the_valence_band_top_percent": {"Co 3d": 52, "O 2p": 45, "Ga 4p": 1, "the rest": 2}, "shares_within_0.3_eV_of_the_conduction_band_bottom_percent": {"Ga 4s": 46, "O 2p": 6, "Ga 4p": 5, "Co 3d": 1, "the rest": 42}, "shares_of_the_highest_filled_state_percent": {"O 2p": 54, "Co 3d": 43, "the rest": 2}, "shares_of_the_lowest_empty_state_percent": {"Ga 4s": 50, "Ga 4p": 2, "O 2p": 2, "Co 3d": 1, "the rest": 46}}, "ground_state": {"method": "r²SCAN+U", "program": "our DFT code", "energy_above_hull_meV_per_atom": 22, "magnetic_order": "antiferromagnetic"}, "notes_on_the_results": {"notes": ["The rest of the states lies in shells that aren't named, such as most elements' outer s, or in no orbital, as between the atoms. At the conduction-band bottom it is so large that the named shells are a poor description. Most metals' empty p shells aren't projected on, so their neighbours' counts and shares take in part of that weight.", "The remaining notes are on the crystal's structure and ground state.", "The crystal lies 22 meV per atom above another structure of this formula, one from the Materials Project in space group Fd-3m.", "The electrons with a U may settle in several states, and this is the lowest that a search found in this cell."]}, "run_times": {"this_property": ["Our DFT code, r²SCAN+U single point with density of states (28 atoms, 75 k-points, 700-point k-mesh for the density of states, spin-polarised): 1.8 min on 16 vCPUs (AMD EPYC)."]}}